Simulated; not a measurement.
{"material": "amorphous Bi₅₅Te₄₅ oxide", "nominal_atomic_percent": {"Bi": 20.18, "O": 63.3, "Te": 16.51}, "how_its_cells_were_made": "The learned potential PET-MAD-S 1.6 cooled 6 melts of about 99 atoms (starting temperature 3700 to 4300 K) at 82 to 96 K/ps, with its pressure corrected to DFT's, to 45% of their starting temperature, and then to 300 K in a few ps. VASP, in r²SCAN+rVV10 without spin, then relaxed each glass's atoms and volume at 0 K. Springs kept the hot anions from pairing. So fast a quench leaves more disorder than a real glass has, and the composition may really crystallise or unmix.", "cell": "Number 2 of 6. One cell's values scatter about the glass's.", "atoms_in_the_cell": {"Bi": 20, "O": 64, "Te": 17}, "structure": {"method": "A learned potential's quench, last relaxed in r²SCAN+rVV10 by our DFT code.", "cubic_cell_side_angstrom": 11.942, "positions_angstrom": {"Bi": [[8.8, 7.12, 4.98], [8.15, 3.16, 6.25], [2.69, 9.4, 1.75], [7.95, 2.92, 10.45], [5.38, 1.19, 4.57], [8.0, 2.11, 2.02], [2.3, 1.29, 7.56], [0.83, 11.38, 11.16], [4.75, 9.06, 10.28], [8.58, 6.14, 9.4], [8.61, 11.38, 11.25], [5.55, 7.17, 7.22], [2.77, 1.84, 1.75], [8.68, 5.25, 1.16], [1.76, 11.38, 4.22], [4.13, 6.25, 1.1], [11.05, 2.38, 0.15], [5.26, 8.94, 4.05], [11.31, 2.39, 4.6], [0.83, 7.6, 4.6]], "O": [[1.83, 0.02, 2.14], [2.72, 4.65, 2.23], [7.97, 4.97, 3.95], [5.11, 1.04, 2.3], [11.34, 0.29, 0.4], [1.86, 1.63, 11.46], [9.25, 4.71, 11.07], [3.9, 10.47, 3.26], [9.91, 3.32, 1.83], [7.83, 7.12, 7.29], [6.15, 9.32, 7.23], [2.9, 2.13, 4.05], [1.41, 9.27, 6.0], [7.08, 1.23, 5.99], [10.84, 8.28, 4.22], [8.19, 11.25, 7.63], [9.5, 10.85, 3.22], [3.26, 0.39, 9.37], [10.74, 9.53, 7.55], [1.22, 9.45, 3.26], [2.69, 7.91, 10.36], [10.15, 2.4, 9.73], [8.43, 9.19, 5.75], [6.72, 4.73, 9.49], [11.62, 7.0, 6.5], [11.89, 0.47, 4.97], [3.76, 5.29, 10.63], [6.28, 2.98, 3.86], [0.24, 1.48, 8.38], [6.86, 9.65, 11.19], [7.74, 6.99, 11.82], [10.41, 2.54, 6.7], [10.82, 7.13, 1.21], [2.61, 2.94, 9.09], [9.37, 4.47, 8.13], [3.55, 11.23, 6.28], [0.75, 2.78, 2.23], [5.73, 7.53, 9.31], [4.95, 8.16, 0.23], [1.19, 11.09, 7.91], [0.39, 5.18, 3.76], [3.21, 6.57, 7.92], [1.67, 7.2, 1.25], [4.21, 11.62, 0.11], [0.27, 9.37, 0.14], [10.65, 7.19, 9.18], [4.0, 8.48, 5.76], [9.07, 1.55, 0.04], [5.99, 5.71, 2.2], [1.19, 3.15, 5.99], [3.9, 7.78, 2.79], [6.36, 4.32, 6.83], [8.64, 8.08, 2.99], [7.28, 3.66, 0.74], [7.95, 2.07, 8.12], [6.51, 7.0, 4.72], [7.08, 0.26, 0.67], [8.89, 9.46, 0.82], [7.17, 0.4, 9.94], [6.99, 11.63, 3.85], [11.07, 11.24, 9.75], [9.23, 1.49, 4.23], [3.94, 2.96, 6.39], [5.37, 2.37, 8.91]], "Te": [[8.67, 11.67, 4.75], [2.98, 9.62, 6.99], [6.77, 0.56, 8.06], [3.48, 1.93, 10.42], [11.83, 8.06, 8.02], [11.0, 3.34, 8.34], [8.03, 9.21, 7.6], [0.85, 4.71, 2.04], [2.49, 6.18, 9.59], [5.27, 4.17, 8.38], [5.52, 11.38, 1.4], [10.16, 9.13, 2.48], [2.77, 3.69, 5.14], [6.1, 5.1, 4.0], [0.24, 7.51, 11.94], [7.16, 8.51, 0.77], [11.31, 11.6, 7.91]]}}, "density": {"method": "The volume that VASP's r²SCAN+rVV10 gave after the learned potential's quench.", "known_error": "It was 4% from the measured density (root mean square) in 45 oxide glasses and dense films.", "g_per_cm3": 7.19}, "thermal_conductivity": {"method": "Calculated by the harmonic theory of Allen and Feldman, in r²SCAN+rVV10 without spin, by our plane-wave PAW DFT code. That relaxed the cell's atoms again at its volume, to 0.003 eV/Å, and found its force constants by perturbation theory, at 500 eV and Γ. They were interpolated to 4×4×4 wavevectors, with the long-ranged forces of the Born charges. A mode's diffusivity sums its couplings to the others by the heat flux, and we gave that sum's delta function a Gaussian's standard deviation of 0.78 meV, which is four spacings of the lower half of the modes. The modes have Bose–Einstein statistics, and the structure is frozen at every temperature. Anharmonicity, the long free paths of sound waves, any electrons' heat and a film's interfaces are left out.", "known_error": "It usually reads low, and it failed its check on films. For about 55 bulk oxide glasses at room temperature, it gave a median 0.8 of the measured value, and 0.65 to 1.1 for eight in ten. About a quarter of those were measured as diffusivities, which we multiplied by our own heat capacities. For 19 oxide and nitride films the median was 0.8 too, but that range was 0.5 to 1.6, and it predicted the changes between one laboratory's films no better than assuming none. In–Zn and In–Ga–Zn oxides read 0.45 to 0.75, and no oxide of Hf or Zr could be checked. Other temperatures are nearly unchecked, and the cold values can be much lower still, as Si₃N₄'s was at 100 K.", "at_300_k_w_per_m_k": 0.468, "along_x_y_and_z_at_300_k_w_per_m_k": [0.432, 0.476, 0.497], "by_temperature_w_per_m_k": {"100 K": 0.275, "150 K": 0.352, "200 K": 0.406, "250 K": 0.442, "300 K": 0.468, "400 K": 0.5, "500 K": 0.517, "600 K": 0.527}}, "dielectric_response": {"method": "Perturbation theory in r²SCAN+rVV10 by our DFT code, on a shifted 2×2×2 mesh, with the ions' part from the harmonic modes at Γ. One soft mode can dominate that part in a cell.", "known_error": "These weren't themselves checked against measurements. In 356 oxide cells both constants were a median 2% above those of a method in VASP, whose static constant erred by about 25% against measured oxides. That one was 1.6 to 1.8 times too high for five of nine films with much La or Zr, and only 0.4 to 0.6 of the four highest measured constants, those of Nb₂O₅, SrTa₂O₆, LaLuO₃ and a bismuth borate.", "electronic_dielectric_constant": 4.87, "static_dielectric_constant": 28.1, "mean_born_charges_e": {"Bi": 4.26, "O": -2.36, "Te": 3.87}}, "run_times": ["r²SCAN+rVV10 relaxation, perturbation theory with a field and Allen–Feldman sums in our DFT code (101 atoms): 785 s on 16 vCPUs (AMD EPYC)."]}